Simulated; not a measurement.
{"series": "Capture at the levels of Mg_Al–H_i in α-Al₂O₃", "what_changes": "the charge", "about": "These values are gathered from the members' own records, and the series may have further members that aren't given here. A pair of members is compared in the methods that have both. The methods disagree on it if two put it in opposite orders, each by more than any stated margin, and it's otherwise too close to tell if one is within that margin. Signs are counted likewise. A percentage is null where the mean size is within the margin. Agreement between methods doesn't show that they're right.", "quantities": [{"quantity": "the level above the valence band, in eV", "methods_and_checks": ["DFT, in supercells of 120 to 224 sites, with the screened hybrid HSE06, r²SCAN with 1/ε∞ of exact exchange (DD-r²SCAN), the middle-range hybrid HISS and plain r²SCAN. Each has its own band edges and its own curves, along the line between the two charges' minima. A small v is a vacancy. HSE06's levels passed their lab check, missing 55 measured ones, mostly in Si, Ge and GaN, by 0.13 eV on average (10% of the gap), while HISS's and r²SCAN's failed it. HSE06's differences within a host missed by 0.14 eV, nearly their own mean size, its only three in oxides were about 0.4 eV too shallow, and no gate oxide or silicon nitride was checked."], "members": [{"member": "(+2/+1)", "note": "+1 is never the stable charge. Its own record has further notes. In Mg_Al–H_i(+2), Mg has left its site. In Mg_Al–H_i(+1), Mg has left its site. It's outside the gap in r²SCAN.", "HSE06": 0.5, "DD-r²SCAN": 1.56, "HISS": 1.01}, {"member": "(+1/0)", "note": "+1 is never the stable charge. Its own record has further notes.", "HSE06": 0.31, "DD-r²SCAN": 1.31, "HISS": 0.76}, {"member": "(-1/-2)", "note": "-1 is never the stable charge. Its own record has further notes.", "HSE06": 5.26, "DD-r²SCAN": 6.4, "HISS": 5.92, "r²SCAN": 4.53}]}, {"quantity": "the mean of the two charges' relaxation energies, in eV", "methods_and_checks": ["DFT, in supercells of 120 to 224 sites, with the screened hybrid HSE06, r²SCAN with 1/ε∞ of exact exchange (DD-r²SCAN), the middle-range hybrid HISS and plain r²SCAN. Each has its own band edges and its own curves, along the line between the two charges' minima. A small v is a vacancy. These missed their lab check: 20 in HSE06, mostly in GaN, were too large by 0.17 eV on average (53% of their mean), as an offset and not a factor, though changes within a host were good to 28%."], "members": [{"member": "(+2/+1)", "note": "+1 is never the stable charge. Its own record has further notes. In Mg_Al–H_i(+2), Mg has left its site. In Mg_Al–H_i(+1), Mg has left its site. HSE06's and r²SCAN's rest on an extended curve.", "HSE06": 1.25, "DD-r²SCAN": 1.63, "HISS": 1.63, "r²SCAN": 0.76}, {"member": "(+1/0)", "note": "+1 is never the stable charge. Its own record has further notes. HSE06's, DD-r²SCAN's and HISS's rest on an extended curve.", "HSE06": 1.45, "DD-r²SCAN": 1.75, "HISS": 1.72}, {"member": "(-1/-2)", "note": "-1 is never the stable charge. Its own record has further notes.", "HSE06": 2.47, "DD-r²SCAN": 2.71, "HISS": 2.73, "r²SCAN": 2.41}], "agreement": {"margin": 0.03, "all methods": {"on_each_member's_sign": {"agree": 3, "disagree": 0}, "on_each_pair's_order": {"agree": 3, "disagree": 0}}, "DD-r²SCAN against HSE06": {"on_each_member's_sign": {"agree": 3, "disagree": 0}, "on_each_pair's_order": {"agree": 3, "disagree": 0}, "mean_difference": 0.307, "mean_absolute_difference_as_percent_of_the_mean_size": 17.8, "mean_absolute_difference_in_changes_between_members_as_percent_of_their_mean_size": 11.5}, "HISS against HSE06": {"on_each_member's_sign": {"agree": 3, "disagree": 0}, "on_each_pair's_order": {"agree": 3, "disagree": 0}, "mean_difference": 0.303, "mean_absolute_difference_as_percent_of_the_mean_size": 17.6, "mean_absolute_difference_in_changes_between_members_as_percent_of_their_mean_size": 9.8}, "r²SCAN against HSE06": {"on_each_member's_sign": {"disagree": 0}, "on_each_pair's_order": {"disagree": 0}, "mean_difference": -0.275, "mean_absolute_difference_as_percent_of_the_mean_size": 14.8, "mean_absolute_difference_in_changes_between_members_as_percent_of_their_mean_size": 35.2}}}, {"quantity": "the classical barrier to capturing a hole, in eV, where the level is in the gap and the curves give one under 2.5", "methods_and_checks": ["DFT, in supercells of 120 to 224 sites, with the screened hybrid HSE06, r²SCAN with 1/ε∞ of exact exchange (DD-r²SCAN), the middle-range hybrid HISS and plain r²SCAN. Each has its own band edges and its own curves, along the line between the two charges' minima. A small v is a vacancy. These missed their lab check: half of 16 in HSE06 were 0.12 to 2.3 eV where the measured activation energy is under 0.09, so a high one doesn't show that the real capture is slow."], "members": [{"member": "(+2/+1)", "note": "+1 is never the stable charge. Its own record has further notes. In Mg_Al–H_i(+2), Mg has left its site. In Mg_Al–H_i(+1), Mg has left its site.", "DD-r²SCAN": 0.0, "HISS": 0.06}, {"member": "(+1/0)", "note": "+1 is never the stable charge. Its own record has further notes. HSE06's and DD-r²SCAN's rest on an extended curve.", "DD-r²SCAN": 0.02}, {"member": "(-1/-2)", "note": "-1 is never the stable charge. Its own record has further notes. HSE06's, HISS's and r²SCAN's rest on an extended curve."}]}]}